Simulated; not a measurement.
{"formula": "Zn2MoO4(SeO3)", "space_group": "P2_1", "property": "Seebeck coefficient against doping and temperature", "of": {"carriers": "electrons"}, "method": {"name": "Boltzmann equation at a constant relaxation time, on HSE06's bands with spin–orbit coupling, as our own script fitted them to its levels and r²SCAN's", "program": "The DFT code and BoltzTraP2 26.3.1", "known_error": "In our only tests with gaps over 1 eV in r²SCAN, on three oxides and TiCoSb, whose gaps reach 2.2 eV, it fell short of all 14 measured coefficients, typically by a third."}, "notes": ["BoltzTraP2 interpolated the bands from 161 k-points that symmetry leaves distinct, and misses further points near the edges by about 2 meV.", "Each mass is that of one parabolic band with as many electrons and the same conductivity or Seebeck coefficient.", "The values without an axis are for grains of all orientations side by side. In so low a symmetry the axes are the conductivity's principal ones, which are found anew at each doping and temperature.", "While one sign of carrier conducts, the coefficient depends on how the relaxation time changes with energy, and not on its length. The second set of values has scattering in proportion to the density of states, which in doped crystals missed measurements by more, nearly always falling short, and sometimes had the wrong sign.", "Doping only moves the Fermi level in the static crystal's bands, which is crude at 10²¹ per cm³. Phonon drag and polarons are left out, and whether the crystal can be so doped or so heated isn't calculated.", "The remaining notes are on the crystal's structure and ground state.", "In a wide-gap oxide of Ti, V, Nb, Ta, Mo or W, the gap in r²SCAN is typically 0 to 15% below the measured edge of absorption, by our tests."], "caution": "Some of these results are doubtful; see the notes after them.", "values": {"net_doping_per_cm3": [1e+18, 1e+19, 1e+20, 1e+21], "seebeck_coefficient_microvolt_per_K": {"300 K": [-680, -483, -293, -133], "600 K": [-772, -574, -377, -184], "900 K": [-803, -605, -406, -208]}, "seebeck_coefficient_with_scattering_by_density_of_states_microvolt_per_K": {"300 K": [-569, -372, -184, -76], "600 K": [-702, -504, -309, -139], "900 K": [-759, -561, -364, -175]}, "seebeck_coefficient_by_axis_microvolt_per_K": {"best conducting": {"300 K": [-707, -509, -317, -142], "600 K": [-781, -583, -385, -188], "900 K": [-804, -606, -408, -207]}, "second": {"300 K": [-661, -464, -276, -129], "600 K": [-766, -568, -371, -181], "900 K": [-805, -607, -409, -213]}, "third": {"300 K": [-608, -410, -218, -57], "600 K": [-719, -521, -325, -150], "900 K": [-783, -585, -388, -202]}}, "conductivity_over_relaxation_time_1e18_per_ohm_m_s": {"300 K": [0.0063, 0.063, 0.6, 4.8], "600 K": [0.0044, 0.044, 0.44, 4.0], "900 K": [0.0035, 0.035, 0.35, 3.3]}, "conductivity_over_relaxation_time_by_axis_1e18_per_ohm_m_s": {"best conducting": {"300 K": [0.012, 0.12, 1.1, 10], "600 K": [0.0094, 0.094, 0.93, 8.8], "900 K": [0.0076, 0.076, 0.76, 7.1]}, "second": {"300 K": [0.0043, 0.043, 0.4, 2.9], "600 K": [0.0027, 0.027, 0.27, 2.4], "900 K": [0.0022, 0.022, 0.21, 2.0]}, "third": {"300 K": [0.003, 0.03, 0.26, 1.2], "600 K": [0.0012, 0.012, 0.12, 0.85], "900 K": [0.00082, 0.0082, 0.081, 0.69]}}, "fermi_level_above_the_conduction_band_bottom_eV": {"300 K": [-0.13, -0.08, -0.01, 0.06], "600 K": [-0.34, -0.22, -0.1, 0.03], "900 K": [-0.57, -0.39, -0.21, -0.02]}, "conductivity_mass_in_electron_masses": {"300 K": [4.5, 4.5, 4.7, 5.9], "600 K": [6.3, 6.3, 6.4, 7.0], "900 K": [8.0, 8.0, 8.0, 8.6]}, "seebeck_mass_in_electron_masses": {"300 K": [4.3, 4.3, 4.5, 5.1], "600 K": [4.3, 4.3, 4.3, 4.2], "900 K": [3.7, 3.7, 3.6, 3.4]}, "highest_power_factor_over_relaxation_time_1e10_W_per_m_K2_s": {"300 K": 8.6, "600 K": 14, "900 K": 14}, "doping_at_that_power_factor_per_cm3": {"300 K": 8e+20, "600 K": 1e+21, "900 K": 1e+21}, "seebeck_coefficient_at_that_power_factor_microvolt_per_K": {"300 K": -150, "600 K": -184, "900 K": -208}, "gap_of_these_bands_eV": 5.29}, "structure": {"cell": {"a": 5.146, "b": 8.321, "c": 7.228, "beta": 98.66}, "sites": [["Zn", "2a", 0.0345, 0, 0.2726], ["Zn", "2a", 0.4394, 0.1767, 0.9853], ["Mo", "2a", 0.4272, 0.665, 0.4836], ["Se", "2a", 0.0391, 0.8783, 0.8854], ["O", "2a", 0.1664, 0.3426, 0.9512], ["O", "2a", 0.2043, 0.6993, 0.8799], ["O", "2a", 0.2206, 0.514, 0.5517], ["O", "2a", 0.2522, 0.846, 0.4498], ["O", "2a", 0.2594, 0.9773, 0.0489], ["O", "2a", 0.2946, 0.1869, 0.338], ["O", "2a", 0.478, 0.109, 0.7327]], "relaxed_in": "r²SCAN", "starting_structure": "a measured one from the Crystallography Open Database"}, "ground_state": {"method": "r²SCAN", "program": "dft", "energy_above_hull_meV_per_atom": 0, "magnetic_order": "none"}, "notes_on_the_results": {"notes": ["The bands are r²SCAN's, corrected by a fit to HSE06's own levels at 49 k-points. Near the edges the fit misses a point that is left out of it by about 17 meV, on average.", "The bands have a gap of 5.29 eV, against a gap of 4.15 eV in r²SCAN with spin–orbit coupling.", "Within 0.3 eV of their bottom, the conduction bands have minima at Γ (one valley), at the zone-boundary point k = (0, 0.5, 0.5) (one valley, shared by 3 bands of one spin, 0.05 eV higher) and at a point near k = (0.03, 0, 0.25) (2 valleys, in one spin–orbit branch, 0.29 eV higher). Here k is in the reciprocal axes of the conventional cell. Near the valence band's top the fit misses one of HSE06's own levels by 34 meV. Valleys with a barrier of under 15 meV between them count as one. Where the coupling parts the spins, a valley that is named for a point may lie beside it.", "The highest power factor is sought among the dopings of 10¹⁷ to 10²¹ per cm³ that give the coefficient the carriers' own sign, and leave the Fermi level within 0.5 eV of the gap. At 600 and 900 K it is still rising at one of those limits."]}, "run_times": {"this_property": ["r²SCAN+SOC single point with band energies, 6 runs (22 atoms, 36 k-points): from 25 s (bands at 7 k-points) to 74 s (bands at 65 k-points) on 16 vCPUs (AMD EPYC), summing to 4.8 min.", "Gaussian-process model of a hybrid's correction to the bands, 4 runs: 1 to 3 s each on 4 vCPUs (AMD EPYC), summing to 8 s.", "HSE06+SOC single point with band energies, 4 runs (22 atoms, 12 k-points, light settings): from 92 s (bands at 9 k-points) to 2.3 min (bands at 12 k-points) on 32 vCPUs (AMD EPYC), summing to 7.7 min.", "BoltzTraP2, band interpolation and Boltzmann transport (22 atoms, 44 bands, 161 irreducible k-points): 12 s on 4 vCPUs (AMD EPYC).", "BoltzTraP2, band interpolation and search for valleys (22 atoms, 44 bands, 161 irreducible k-points): 4 s on 4 vCPUs (AMD EPYC).", "Together these used 5.4 vCPU-hours."]}}